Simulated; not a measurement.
{"title": "A matched pair for the selective deposition of Al₂O₃: AlMe₂(OiPr), with SiMe₂(NMe₂)₂ as the inhibitor, on W(110) and on SiO₂", "precursor": "AlMe₂(OiPr) [isopropoxodimethylaluminium]", "inhibitor": "SiMe₂(NMe₂)₂ [bis(dimethylamino)dimethylsilane]", "co-reactant": "H₂O [water]", "series": ["Selective deposition: each precursor, after SiMe₂(NMe₂)₂ [bis(dimethylamino)dimethylsilane], on two surfaces. The first is bare W(110), and the second is amorphous SiO₂ with 4.1 OH per nm²", "Selective deposition: AlMe₂(OiPr) [isopropoxodimethylaluminium], after each inhibitor, on two surfaces. The first is bare W(110), and the second is amorphous SiO₂ with 4.1 OH per nm²"], "method": "Plane-wave PAW DFT, on periodic slabs. Learned potentials quenched any glass and proposed the poses and paths, and r²SCAN+rVV10 refined the lowest, so it gives the structures, bond lengths and charges. The other functionals' energies are single points on those structures, with hybrids only where the slab has a gap. A lower pose or path may exist, and only a few sorts of first reaction were searched. On a layer those were up to three sorts at what is left of the surface, and one attack on the inhibitor.", "known_errors": "Such calculations failed our test of whether they predict a measured selectivity. A kinetic rule, which we fixed beforehand, turned their energies into a call of growth on one surface, on the other, or with no selectivity. It was right for 22 of 50 published cases (44%), where always saying “no selectivity” is right for 25. Of the 25 selective cases it got 6 and had 3 backwards, and it called 9 of the other 25 selective. Where all the functionals agreed it was right for 19 of 38. On 24 further cases it got 11, as does that same guess. This tests the slabs, the energies and that rule together, and says nothing of any one energy's accuracy. The simpler comparisons of rates that are given here weren't tested themselves, and neither they nor the methods' agreement should be read as a forecast of whether or where a film grows. Each surface is one small, ideal patch, which is taken to stay as it is. A rate is that of the most reactive site that was found, however scarce, so a face with few such sites can seem as reactive as one with many. Steps, grain boundaries, dirt, later reactions, the precursor's decomposition in the gas and the growth of nuclei are left out, so a ratio of first steps' rates isn't a film's selectivity. This method's transition states missed our check against measurements: r²SCAN+rVV10 put 18 of 19, mostly of small molecules on silicon and metals, lower against the gas than experiments do, and was off by 0.38 eV on average (76% of their mean size, or 3.7 decades in a rate at 250 °C), and rev-vdW-DF2 by 0.30 eV (59%). A second check judged r²SCAN+rVV10's mean errors by pass marks that we fixed beforehand. Its measurements are mostly of small molecules, and its desorptions mostly of weakly bound ones, near 200 K. The 55 free-energy barriers to desorption from metals were 22% off, mostly too high, which passes, but is no better than guessing one value for all (rev-vdW-DF2 was 30% off, mostly too low, and misses). Without Au and Ag r²SCAN+rVV10's error is 32%, which would miss. The 31 on bare oxides and graphite were 18% off, which passes (rev-vdW-DF2 was 29% off, and misses). The 20 prefactors of desorption were 1.5 decades off, mostly too high, which only just passes, but is no better than guessing one value for all. The 16 free-energy barriers to a first reaction on metals were 26% off, mostly too low, which misses (rev-vdW-DF2 was 26% off, mostly too low, and misses). The 14 free-energy barriers to a layer's decomposition on metals were 51% off, mostly too high, which misses, and is no better than guessing one value for all (rev-vdW-DF2 was 50% off, and misses). The worst was four times too high, in a perfect layer that left its fragments no free site, and 3 more layers gave no value. The 10 chances that a precursor reacts at a collision were 4.2 decades off, too high in 8, which misses, and is no better than guessing one value for all (rev-vdW-DF2 was 4.0 decades off, too high in 8, and misses). About half of those references are our estimates from the dose that saturates a face, whereas the calculation is for its best site. The 12 chances that H₂ or CH₄ reacts at a collision with a metal were 1.6 decades off, too high in 12, which passes (rev-vdW-DF2 was 1.0 decades off, too high in 10, and passes). The 43 full layers' densities were 27% off, which misses. On metals the outcome was right for 42 of 43 molecules that react on heating, and 18 of 27 that leave whole, which misses. Another 5 of its slowest cases hadn't ended. No rate was checked for a precursor of Mo, Ru or Hf, on a native oxide, or for any precursor on a layer. The SiO₂ slab isn't in its lowest form. The values here count from the slab as it was prepared, unless they say otherwise.", "definitions": "Energies are electronic ones, in eV, with no zero-point term. A binding energy, a top and a reaction energy count from the surface and the molecule apart, and are negative where they lie lower. A reaction's top is its highest saddle, or what stands in for one, and its products may lie higher still. Its barrier is that top above the whole molecule's bound state, as it's given. No barrier was searched between that state and the gas or a path's start, so the desorption barrier is taken as the binding's size. A reaction's values are those of the site where its path was followed, and its product may lie lower at another. A table of the fastest reaction's rates takes each method's own fastest at each temperature. But on a layer each reaction's way in from the gas was followed too, and gives the top where it's the harder step. A layer's loss counts from the intact layer, with any co-reactant apart. It's that of one of the better-held molecules, so a weaker one may go sooner, and the last ones later. A method that has no value for it is given r²SCAN+rVV10's in the fates. Those and the uptakes are a freshly dosed layer's, before any co-reactant. A star marks what is bound to the surface, and ·H a molecule or ligand that has taken up a hydrogen.", "rates": {"about": "Rates are by transition-state theory, from each named method's energies on r²SCAN+rVV10's structures, with a value for each temperature. The spread is the range of the methods' logarithms. rev-vdW-DF2 and optB88-vdW are close kin, so their agreement shows little. Gases are ideal, with their translation, rigid rotation, symmetry number and spin. Calculated vibrations are r²SCAN+rVV10's harmonic ones, of the whole molecule and of the surface's light atoms that it engages. A small imaginary one counts as real, and any under 50 cm⁻¹ is raised to that. Estimated vibrations come from a rule of ours, which turns a gas's rigid motions into soft vibrations and is fitted to calculated ones, so their prefactors are only typical ones. On 919 calculated states, most of them outside that fit, it misses the free energy's thermal part by 12% on average (about 13-fold in a rate at 280 °C), and by far more with bulky ligands, so it's shifted to match a like calculated state where there is one. For a bulky precursor that is bonded or reacting on an insulator's layer, that shift instead comes from fits of ours to how tightly its structure is held, made on about 4,000 calculated states. With each face left out in turn, they miss those states' thermal part by 5% on average (about threefold in a rate at 250 °C). They're less sure in the most crowded states, and at a top that is no saddle. On a conductor's layer the same fits are used, and are less sure, since they were made on insulators. They're corrected there by half of their mean miss on the clean face, for that precursor or else for others. Every site is taken to cover 0.2 nm², to match the calculated one, to ignore its neighbours and to trap each molecule that strikes it while it's empty. Desorption follows from that by detailed balance. “At once” marks a constant over kT/h, about 10¹³ s⁻¹, where this theory fails and no spread is given. A reaction's rate is how fast an unreacted site is converted for good, if that were its only reaction. A product can fall back until its by-product leaves, or until a further step uses it up, which is assumed to take a second. Only the time that a site spends unreacted is counted, so a rate can exceed that step's. A reaction with no barrier, whose product lies below the bound molecule, is taken straight from the gas, with no wait as that molecule, so its rate is an upper limit. A layer's group that leaves as a molecule counts as lost only once it's in the gas. An H atom that splits off an arriving molecule on a metal is assumed not to return. The rate includes the wait for a molecule, so it can't exceed the collisions, and methods that all reach that limit may still differ on the barrier. Tunnelling, other conformers and a weakly bound molecule's free gliding are left out, so the spread isn't the whole error. These are single steps on an ideal face, and not rates of growth.", "celsius": [150, 250, 350], "pressures_Pa": {"precursor": 10, "inhibitor": 100, "co-reactant": 100}}, "surfaces": {"W(110)": {"is": "bare W(110)", "work_function_eV": {"r²SCAN+rVV10": 4.99}}, "SiO₂": {"is": "amorphous SiO₂ with 4.1 OH per nm²", "note": "This is one patch of 1.5 nm² of one glass, whose sites differ from each other and from other patches'. It has strained small rings, and hollows about 5 Å deep.", "its_form_here": "These are the values of another form of the surface, 0.02 eV below the prepared one in r²SCAN+rVV10, to which it relaxed once a molecule was taken off.", "slab's_band_edges_from_the_vacuum_eV": {"r²SCAN+rVV10": {"highest_filled": -7.92, "lowest_empty": -1.73}, "HSE06-D3(BJ)": {"highest_filled": -8.86, "lowest_empty": -1.55}}}}, "precursor_on_the_clean_surfaces": {"W(110)": {"cell": "1.13 nm², 64 atoms before the gas, 3×3 k-points and 540 eV", "whole_molecule": {"held_by": "1 bond between its O and the face's W, 3 bonds between its Al and the face's W and 1 bond between its C and the face's W", "shortest_distances_Å": {"its O to the face's W": 2.08, "its Al to the face's W": 2.77, "its C to the face's W": 2.5}, "its_most_stretched_bond": "Al–O, by 8%", "bader_charge_of_the_bound_molecule_e": 0.01, "binding_energy_eV": {"r²SCAN+rVV10": -3.0, "rev-vdW-DF2": -2.58, "optB88-vdW": -2.58, "spread": "0.42 eV (14%)"}, "vibrations": "calculated", "desorption": {"log10_prefactor_per_second_at_250_C": 20.0, "log10_rate_constant_per_second": {"r²SCAN+rVV10": [-15.2, -8.4, -3.9], "rev-vdW-DF2": [-10.2, -4.4, -0.5], "optB88-vdW": [-10.2, -4.4, -0.5], "spread": [5.0, 4.0, 3.4]}}}, "fastest_reaction_by_r²SCAN+rVV10_at_250_C": {"equation": "AlMe₂(OiPr) → AlC₄H₁₀O* + CH₃*", "doubts": ["Some of these results are doubtful; see the notes after them."], "sort": "a reaction in which its Al–C bond parts", "lengths_at_its_top_Å": {"Al–C, parting": 2.17}, "bader_charge_of_the_gas's_atoms_at_its_end_e": -0.39, "reaction_energy_eV": {"r²SCAN+rVV10": -3.46, "rev-vdW-DF2": -2.96, "optB88-vdW": -2.83, "spread": "0.63 eV (18%)"}, "vibrations": "calculated and estimated", "notes_on_the_results": {"doubts": ["Its top has no imaginary vibration among the atoms that were moved, so it's very flat, or needs more of the face to move.", "Its reaction energy is that of a lower form of the product, to which no way was calculated."]}}, "other_reactions": [{"equation": "AlMe₂(OiPr) → AlMe(OiPr)* + Me*", "doubts": ["Some of these results are doubtful; see the notes after them."], "r²SCAN+rVV10": {"reaction_energy_eV": -3.46}, "notes_on_the_results": {"doubts": ["Its top has no imaginary vibration among the atoms that were moved, so it's very flat, or needs more of the face to move.", "Its reaction energy is that of a lower form of the product, to which no way was calculated."]}}]}, "SiO₂": {"cell": "1.45 nm², 101 atoms before the gas, 1×1 k-points and 540 eV", "whole_molecule": {"held_by": "1 bond between its Al and the face's O and 1 hydrogen bond between its O and the face's H", "shortest_distances_Å": {"its Al to the face's O": 1.99, "its O to the face's H": 1.37}, "its_most_stretched_bond": "Al–O, by 5%", "bader_charge_of_the_bound_molecule_e": 0.12, "binding_energy_eV": {"r²SCAN+rVV10": -1.82, "rev-vdW-DF2": -1.62, "optB88-vdW": -1.93, "HSE06-D3(BJ)": -1.81, "ωB97M-V": -1.75, "spread": "0.31 eV (17%)"}, "vibrations": "calculated", "desorption": {"log10_prefactor_per_second_at_250_C": 20.6, "log10_rate_constant_per_second": {"r²SCAN+rVV10": [-0.5, 3.6, 6.3], "rev-vdW-DF2": [2.0, 5.5, 7.9], "optB88-vdW": [-1.8, 2.5, 5.4], "HSE06-D3(BJ)": [-0.4, 3.6, 6.3], "ωB97M-V": [0.4, 4.2, 6.9], "spread": [3.8, 3.0, 2.5]}}}, "fastest_reaction_by_r²SCAN+rVV10_at_250_C": {"equation": "O–H* + AlMe₂(OiPr) → O–AlMe₂* + iPrOH", "doubts": ["Some of these results are doubtful; see the notes after them."], "sort": "exchange of its OiPr with the face's O–H", "reaction_energy_with_the_by_product_in_the_gas_eV": {"r²SCAN+rVV10": -1.16, "rev-vdW-DF2": -0.99, "optB88-vdW": -1.08, "HSE06-D3(BJ)": -1.17, "ωB97M-V": -1.14, "spread": "0.18 eV (16%)"}, "desorption_barrier_of_the_by_product_eV": {"r²SCAN+rVV10": 0.92, "rev-vdW-DF2": 0.85, "optB88-vdW": 0.93, "HSE06-D3(BJ)": 0.87, "ωB97M-V": 0.87, "spread": "0.08 eV (9%)"}, "vibrations": "calculated", "notes_on_the_results": {"doubts": ["No barrier was found on the path to its product, so its rate is an upper limit."]}}, "other_reactions": [{"equation": "O–H* + AlMe₂(OiPr) → O–AlMe(OiPr)* + CH₄", "r²SCAN+rVV10": {"reaction_energy_with_the_by_product_in_the_gas_eV": -3.22}}, {"equation": "AlMe₂(OiPr) → AlC₄H₁₀O* + CH₃*", "r²SCAN+rVV10": {"reaction_energy_eV": -2.13}}]}}, "inhibitor_on_the_clean_surfaces": {"W(110)": {"cell": "1.13 nm², 64 atoms before the gas, 3×3 k-points and 510 eV", "whole_molecule": {"held_by": "2 bonds between its N and the face's W", "shortest_distances_Å": {"its N to the face's W": 2.38}, "its_most_stretched_bond": "Si–N, by 5%", "bader_charge_of_the_bound_molecule_e": -0.11, "binding_energy_eV": {"r²SCAN+rVV10": -1.95, "rev-vdW-DF2": -1.6, "optB88-vdW": -1.61, "spread": "0.35 eV (18%)"}, "vibrations": "calculated", "desorption": {"log10_prefactor_per_second_at_250_C": 20.9, "log10_rate_constant_per_second": {"r²SCAN+rVV10": [-1.4, 2.9, 5.7], "rev-vdW-DF2": [2.7, 6.2, 8.5], "optB88-vdW": [2.5, 6.1, 8.4], "spread": [4.1, 3.3, 2.8]}}}, "fastest_reaction_by_r²SCAN+rVV10_at_250_C": {"equation": "SiMe₂(NMe₂)₂ → C₆H₁₇N₂Si* + H*, by C–H scission", "sort": "scission of one of its C–H bonds", "lengths_at_its_top_Å": {"C–H, parting": 1.41}, "bader_charge_of_the_gas's_atoms_at_its_end_e": -0.96, "vibrations": "calculated and estimated", "log10_prefactor_per_second_at_250_C": 12.4}, "other_reactions": [{"equation": "SiMe₂(NMe₂)₂ → SiMe₂(NMe₂)* + NMe₂*", "doubts": ["Some of these results are doubtful; see the notes after them."], "notes_on_the_results": {"doubts": ["On its path the molecule comes near its periodic image, so the values include that contact.", "Its reaction energy is that of a lower form of the product, to which no way was calculated."]}}]}, "SiO₂": {"cell": "1.45 nm², 101 atoms before the gas, 1×1 k-points and 540 eV", "whole_molecule": {"held_by": "2 hydrogen bonds between its N and the face's H", "shortest_distances_Å": {"its N to the face's H": 1.6}, "bader_charge_of_the_bound_molecule_e": 0.17, "binding_energy_eV": {"r²SCAN+rVV10": -1.3, "rev-vdW-DF2": -1.23, "optB88-vdW": -1.45, "HSE06-D3(BJ)": -1.28, "ωB97M-V": -1.21, "spread": "0.24 eV (18%)"}, "vibrations": "calculated", "desorption": {"log10_prefactor_per_second_at_250_C": 20.2, "log10_rate_constant_per_second": {"r²SCAN+rVV10": [5.7, 8.5, 10.3], "rev-vdW-DF2": [6.5, 9.1, 10.9], "optB88-vdW": [3.9, 7.0, 9.1], "HSE06-D3(BJ)": [5.9, 8.6, 10.4], "ωB97M-V": [6.7, 9.3, 11.0], "spread": [2.8, 2.3, 1.9]}}}, "fastest_reaction_by_r²SCAN+rVV10_at_250_C": {"equation": "O–H* + SiMe₂(NMe₂)₂ → O–SiMe₂(NMe₂)* + HNMe₂", "sort": "exchange of its NMe₂ with the face's O–H", "lengths_at_its_top_Å": {"O–H, parting": 1.95, "H–N, forming": 1.02, "Si–O, forming": 2.2}, "desorption_barrier_of_the_by_product_eV": {"r²SCAN+rVV10": 0.41, "rev-vdW-DF2": 0.37, "optB88-vdW": 0.54, "HSE06-D3(BJ)": 0.41, "ωB97M-V": 0.45, "spread": "0.17 eV (41%)"}, "vibrations": "calculated", "log10_prefactor_per_second_at_250_C": 11.3}}}, "inhibitor_layers": {"W(110)": {"form": "a layer of SiC₄H₁₂N and C₂H₆N from SiMe₂(NMe₂)₂, held by Si–W and N–W bonds (SiMe₂(NMe₂)₂ → SiC₄H₁₂N* + C₂H₆N*)", "molecules_in_the_cell": 2, "molecules_per_nm2": 1.3, "height_Å": 4.6, "bonds_to_the_face_of_its_largest_fragment": {"Si–W": {"for_each_molecule": 2.0, "mean_Å": 2.73}, "N–W": {"for_each_molecule": 1.0, "mean_Å": 2.28}}, "share_of_the_face_hidden_from_above": 0.83, "widest_opening_from_above_Å": 2.0, "widest_opening_with_one_missing_Å": 6.2, "energy_of_adding_the_first_eV": {"r²SCAN+rVV10": -3.34, "rev-vdW-DF2": -3.0, "optB88-vdW": -2.93, "spread": "0.41 eV (12%)"}, "loss_by_heat": {"equation": "C₄H₁₂NSi* → CH₃* + C₃H₉NSi*", "doubts": ["Only the scission of one of each molecule's Si–C bonds was searched. Its other bonds may part far sooner.", "Some of these results are doubtful; see the notes after them."], "reaction_energy_eV": {"r²SCAN+rVV10": 0.48, "rev-vdW-DF2": 0.46, "optB88-vdW": 0.49, "spread": "0.03 eV (6%)"}, "vibrations": "calculated and estimated", "log10_rate_of_crossing_its_top_per_molecule_per_second": {"r²SCAN+rVV10": [4.2, 5.9, 7.0], "rev-vdW-DF2": [4.4, 6.0, 7.1], "optB88-vdW": [4.0, 5.7, 6.9], "spread": [0.4, 0.3, 0.2]}, "notes_on_the_results": {"doubts": ["By r²SCAN+rVV10 at 250 °C its product mostly falls back, so its rate of crossing is an upper limit on its decomposing by this path.", "In C₄H₁₂NSi* → CH₃* + C₃H₉NSi* nothing was followed to the gas. Its products lie where the path ended, which may be far above their lowest places. So the molecule may decompose nearly as fast as it crosses that top."]}}, "loss_by_H₂O": {"equation": "C₄H₁₂NSi* + H₂O → C₄H₁₃NOSi + H*", "doubts": ["Some of these results are doubtful; see the notes after them."], "reaction_energy_with_the_by_product_in_the_gas_eV": {"r²SCAN+rVV10": 0.48, "rev-vdW-DF2": 0.45, "optB88-vdW": 0.45, "spread": "0.03 eV (6%)"}, "vibrations": "calculated", "log10_rate_per_molecule_per_second": {"r²SCAN+rVV10": [-5.7, -0.9, 2.3], "rev-vdW-DF2": [-2.1, 1.9, 2.4], "optB88-vdW": [-2.4, 1.7, 2.1], "spread": [3.6, 2.8, 0.3]}, "notes_on_the_results": {"doubts": ["Its path passes through a minimum at -1.71 eV in r²SCAN+rVV10, and its rate includes the wait there, with another state's vibrations standing in for that minimum's.", "The layer is crowded, in that its weakest molecule gains 0.4 eV less than a lone one in r²SCAN+rVV10. Any one molecule's loss can relieve that, so a fast loss may only thin the layer."]}}}, "SiO₂": {"form": "a layer of SiC₄H₁₂N from SiMe₂(NMe₂)₂, held by Si–O bonds, in place of some of the face's H (SiMe₂(NMe₂)₂ + H* → SiC₄H₁₂N* + C₂H₇N)", "molecules_in_the_cell": 3, "molecules_per_nm2": 2.1, "height_Å": 3.8, "bonds_to_the_face": {"Si–O": {"for_each_molecule": 1.0, "mean_Å": 1.68}}, "share_of_the_face_hidden_from_above": 0.74, "widest_opening_from_above_Å": 4.0, "widest_opening_with_one_missing_Å": 6.1, "face's_protons_left_in_the_cell": {"O–H": 3}, "energy_of_adding_the_first_eV": {"r²SCAN+rVV10": -1.47, "rev-vdW-DF2": -1.4, "optB88-vdW": -1.56, "HSE06-D3(BJ)": -1.49, "ωB97M-V": -1.41, "spread": "0.16 eV (11%)"}, "loss_by_heat": {"equation": "C₄H₁₂NOSi* + H* → C₄H₁₃NOSi", "doubts": ["Some of these results are doubtful; see the notes after them."], "reaction_energy_with_the_by_product_in_the_gas_eV": {"r²SCAN+rVV10": 2.52, "rev-vdW-DF2": 2.26, "optB88-vdW": 2.59, "HSE06-D3(BJ)": 2.54, "ωB97M-V": 2.56, "spread": "0.33 eV (13%)"}, "vibrations": "calculated", "log10_rate_per_molecule_per_second": {"r²SCAN+rVV10": [-11.2, -6.6, -3.4], "rev-vdW-DF2": [-9.2, -4.9, -2.0], "optB88-vdW": [-10.5, -5.7, -2.6], "HSE06-D3(BJ)": [-10.9, -6.3, -3.2], "ωB97M-V": [-10.9, -6.3, -3.2], "spread": [2.0, 1.7, 1.4]}, "notes_on_the_results": {"doubts": ["Another proposed path, which might be lower, came to nothing in DFT.", "A path with a saddle 0.22 eV lower was passed over, for its poorer product or its other stages.", "The layer is crowded, in that its weakest molecule gains 0.5 eV less than a lone one in r²SCAN+rVV10. Any one molecule's loss can relieve that, so a fast loss may only thin the layer."]}}, "loss_by_H₂O": {"equation": "C₄H₁₂NSi* + H₂O → C₄H₁₃NOSi + H*", "doubts": ["Some of these results are doubtful; see the notes after them."], "reaction_energy_with_the_by_product_in_the_gas_eV": {"r²SCAN+rVV10": 0.35, "rev-vdW-DF2": 0.25, "optB88-vdW": 0.52, "HSE06-D3(BJ)": 0.47, "ωB97M-V": 0.52, "spread": "0.27 eV (77%)"}, "vibrations": "calculated", "log10_rate_per_molecule_per_second": {"r²SCAN+rVV10": [-10.5, -8.3, -6.8], "rev-vdW-DF2": [-10.3, -8.2, -6.7], "optB88-vdW": [-10.3, -8.2, -6.7], "HSE06-D3(BJ)": [-11.8, -9.4, -7.7], "ωB97M-V": [-11.7, -9.3, -7.7], "spread": [1.5, 1.2, 1.0]}, "notes_on_the_results": {"doubts": ["The layer is crowded, in that its weakest molecule gains 0.5 eV less than a lone one in r²SCAN+rVV10. Any one molecule's loss can relieve that, so a fast loss may only thin the layer."]}}}}, "precursor_on_a_full_layer": {"W(110)": {"note": "These take the layer as given, though r²SCAN+rVV10 doesn't show it to stay at 150 or 250 or 350 °C.", "cell": "1.48 nm², with 138 atoms in the slab and its layer, 2×2 k-points and a cutoff of 540 eV", "whole_molecule": {"held_by": "no bond or hydrogen bond, going by distances", "shortest_distances_Å": {"its Al to an inhibitor's C": 2.66}, "height_of_its_Al_above_the_undisturbed_layer's_highest_heavy_atom_Å": 2.2, "bader_charge_of_the_bound_molecule_e": -0.02, "binding_energy_eV": {"r²SCAN+rVV10": -0.64, "rev-vdW-DF2": -0.51, "optB88-vdW": -0.69, "spread": "0.18 eV (28%)"}, "vibrations": "estimated", "desorption": {"log10_prefactor_per_second_at_250_C": 17.6, "log10_rate_constant_per_second": {"r²SCAN+rVV10": [11.3, 12.5, "at once"], "rev-vdW-DF2": [12.9, "at once", "at once"], "optB88-vdW": [10.7, 12.0, 12.9], "spread": [2.2, null, null]}}}, "other_reactions": [{"doubts": ["Some of these results are doubtful; see the notes after them."], "r²SCAN+rVV10": {"reaction_energy_eV": -1.29}, "notes_on_the_results": {"doubts": ["Its top is a constrained structure, and no saddle.", "Its top is a structure with the whole precursor held where its way in between the inhibitors was hardest in the learned potential. That top, and so the barrier, are those of getting in between the inhibitors, and not of the change in bonds.", "The search moved inhibitors by up to 2.3 Å across the face, and the energies include that. No barrier to those moves was calculated, so the layer may block more than this shows.", "Other bonds changed too, or an inhibitor was pushed up, and the energies include that."]}}]}, "SiO₂": {"cell": "1.45 nm², with 152 atoms in the slab and its layer, 1×1 k-points and a cutoff of 540 eV", "not_searched": ["The clean face's reaction AlMe₂(OiPr) → AlC₄H₁₀O* + CH₃* wasn't searched here."], "whole_molecule": {"held_by": "bonding of its Al to an inhibitor's N", "shortest_distances_Å": {"its Al to an inhibitor's N": 2.04}, "height_of_its_Al_above_the_undisturbed_layer's_highest_heavy_atom_Å": 1.7, "bader_charge_of_the_bound_molecule_e": 0.0, "binding_energy_eV": {"r²SCAN+rVV10": -1.44, "rev-vdW-DF2": -1.24, "optB88-vdW": -1.46, "HSE06-D3(BJ)": -1.37, "ωB97M-V": -1.46, "spread": "0.22 eV (15%)"}, "vibrations": "estimated", "desorption": {"log10_prefactor_per_second_at_250_C": 19.3, "log10_rate_constant_per_second": {"r²SCAN+rVV10": [3.6, 6.6, 8.6], "rev-vdW-DF2": [5.9, 8.5, 10.2], "optB88-vdW": [3.3, 6.4, 8.5], "HSE06-D3(BJ)": [4.4, 7.3, 9.2], "ωB97M-V": [3.2, 6.3, 8.4], "spread": [2.7, 2.2, 1.8]}}}, "other_reactions": [{"equation": "O–H* + AlMe₂(OiPr) → O–AlMe(OiPr)* + CH₄", "r²SCAN+rVV10": {"reaction_energy_with_the_by_product_in_the_gas_eV": -1.77}}, {"equation": "O–[C₄H₁₂NSi]* + AlMe₂(OiPr) → O–AlMe(OiPr)* + [C₄H₁₂NSi]Me, where the inhibitor's group is in square brackets", "r²SCAN+rVV10": {"reaction_energy_with_the_by_product_in_the_gas_eV": -0.29}}]}}, "precursor_on_a_layer_with_one_molecule_missing": {"W(110)": {"note": "These take the layer as given, though r²SCAN+rVV10 doesn't show it to stay at 150 or 250 or 350 °C.", "cell": "1.48 nm², with 111 atoms in the slab and its layer, 2×2 k-points and a cutoff of 540 eV", "not_searched": ["No further reaction was searched, since in the learned potential the precursor reacts freely with the face itself."], "whole_molecule": {"held_by": "bonding of its O to the face's W, bonding of its Al to the face's W and bonding of its C to the face's W", "shortest_distances_Å": {"its Al to the face's W": 2.74, "its O to the face's W": 2.1}, "height_of_its_Al_above_the_undisturbed_layer's_highest_heavy_atom_Å": -1.3, "bader_charge_of_the_bound_molecule_e": -0.07, "binding_energy_eV": {"r²SCAN+rVV10": -2.74, "rev-vdW-DF2": -2.33, "optB88-vdW": -2.4, "spread": "0.41 eV (15%)"}, "vibrations": "estimated", "desorption": {"log10_prefactor_per_second_at_250_C": 20.2, "log10_rate_constant_per_second": {"r²SCAN+rVV10": [-11.6, -5.5, -1.4], "rev-vdW-DF2": [-6.8, -1.6, 1.9], "optB88-vdW": [-7.5, -2.2, 1.4], "spread": [4.8, 3.9, 3.3]}}}, "fastest_reaction_by_r²SCAN+rVV10_at_250_C": {"equation": "AlMe₂(OiPr) → its products* (Al–C parted)", "doubts": ["Some of these results are doubtful; see the notes after them."], "sort": "the reaction of a pose as DFT relaxed it", "reaction_energy_eV": {"r²SCAN+rVV10": -2.92, "rev-vdW-DF2": -2.56, "optB88-vdW": -2.56, "spread": "0.36 eV (12%)"}, "vibrations": "estimated", "notes_on_the_results": {"doubts": ["No barrier was found on the path to its product, so its rate is an upper limit.", "That nothing hinders its way from the gas is the learned potential's finding alone."]}}, "other_reactions": [{"equation": "AlMe₂(OiPr) → AlC₄H₁₀O* + CH₃*", "r²SCAN+rVV10": {"reaction_energy_eV": -3.05}, "notes_on_the_results": {"doubts": ["At 250 °C its product mostly falls back."]}}]}, "SiO₂": {"cell": "1.45 nm², with 135 atoms in the slab and its layer, 1×1 k-points and a cutoff of 540 eV", "not_searched": ["The clean face's reaction AlMe₂(OiPr) → AlC₄H₁₀O* + CH₃* wasn't searched here."], "whole_molecule": {"held_by": "bonding of its Al to an inhibitor's N and hydrogen bonding of its O to the face's H", "shortest_distances_Å": {"its O to the face's H": 1.5, "its Al to an inhibitor's N": 2.03}, "height_of_its_Al_above_the_undisturbed_layer's_highest_heavy_atom_Å": 0.3, "bader_charge_of_the_bound_molecule_e": 0.05, "binding_energy_eV": {"r²SCAN+rVV10": -1.62, "rev-vdW-DF2": -1.41, "optB88-vdW": -1.69, "HSE06-D3(BJ)": -1.6, "ωB97M-V": -1.59, "spread": "0.28 eV (17%)"}, "vibrations": "estimated", "desorption": {"log10_prefactor_per_second_at_250_C": 19.8, "log10_rate_constant_per_second": {"r²SCAN+rVV10": [1.9, 5.3, 7.7], "rev-vdW-DF2": [4.4, 7.4, 9.4], "optB88-vdW": [1.1, 4.7, 7.1], "HSE06-D3(BJ)": [2.1, 5.5, 7.8], "ωB97M-V": [2.3, 5.6, 7.9], "spread": [3.3, 2.7, 2.3]}}}, "fastest_reaction_by_r²SCAN+rVV10_at_250_C": {"equation": "O–H* + AlMe₂(OiPr) → O–AlMe₂* + iPrOH", "sort": "exchange of its OiPr with the face's O–H", "lengths_at_its_top_Å": {"O–H, parting": 1.09, "H–O, forming": 1.42, "Al–O, forming": 1.98}, "reaction_energy_with_the_by_product_in_the_gas_eV": {"r²SCAN+rVV10": -0.27, "rev-vdW-DF2": -0.2, "optB88-vdW": -0.36, "HSE06-D3(BJ)": -0.39, "ωB97M-V": -0.38, "spread": "0.19 eV (70%)"}, "desorption_barrier_of_the_by_product_eV": {"r²SCAN+rVV10": 1.41, "rev-vdW-DF2": 1.3, "optB88-vdW": 1.51, "HSE06-D3(BJ)": 1.39, "ωB97M-V": 1.43, "spread": "0.21 eV (15%)"}, "vibrations": "calculated and estimated", "log10_prefactor_per_second_at_250_C": 13.7, "notes_on_the_results": {"doubts": ["The search met a form of the layer that lies 0.30 eV below the one that it was given, and its energies count from that."]}}, "other_reactions": [{"equation": "O–H* + AlMe₂(OiPr) → O–AlMe(OiPr)* + CH₄", "r²SCAN+rVV10": {"reaction_energy_with_the_by_product_in_the_gas_eV": -1.78}, "notes_on_the_results": {"doubts": ["The search met a form of the layer that lies 0.30 eV below the one that it was given, and its energies count from that."]}}, {"equation": "O–[C₄H₁₂NSi]* + AlMe₂(OiPr) → O–AlMe(OiPr)* + [C₄H₁₂NSi]Me, where the inhibitor's group is in square brackets", "r²SCAN+rVV10": {"reaction_energy_with_the_by_product_in_the_gas_eV": -0.76}, "notes_on_the_results": {"doubts": ["The search met a form of the layer that lies 0.30 eV below the one that it was given, and its energies count from that."]}}], "notes_on_the_results": {"doubts": ["The search met a form of the layer that lies 0.30 eV below the one that it was given, and its energies count from that."]}}}, "comparison": {"about": "These are calculated steps on ideal slabs, and no forecast of whether or where a film grows, even where the methods agree. A rule that we built on such steps called 22 of 50 published cases of selective deposition rightly (44%), where always saying “no selectivity” gets 25. What follows comes from the same states as the rates above. The precursor's uptake is how often an empty site gains it for at least a second. Where the bound molecule stays that long, every collision is assumed to count, less any that a calculated saddle before that state turns back. Otherwise it's the collisions times the chance of its likeliest reaction that leaves its central atom there. It has a range where a product can fall back or carry that atom off, or where the whole molecule, if it ignored its neighbours, would fill most sites but leaves within a second, as the further step that uses that state up takes a second or no time. Where r²SCAN+rVV10 has a by-product leave within that second, its calculated exit is the further step, and gives no range. By our own criterion the inhibitor stays where a lone molecule takes the layer's form within 100 s at 100 Pa, and then can't return to the gas within a second. A form that loses an H to a metal, or an acidic one to a bare metallic nitride's N or a metal's adsorbed O (whose hop to the metal is assumed), stays instead unless it's over 0.2 eV uphill in free energy, with that H adsorbed or gone as H₂ at 0.1 Pa, and always where we lack the H's energy. The layer is then taken to be complete, unless heat removes one of its molecules, or takes one over the top of a scission on a metal (other than a β hydrogen's), within a second, which may only thin it, and the precursor then has no rate. Nor has it where a form that wouldn't last crosses such a top, or loses one of two fragments other than H, sooner than it returns to the gas. Otherwise, where no form stays the surface is taken to be clean, though a few molecules may still break there, and where only another form does, whose layer wasn't calculated, the precursor has no rate. A layer is full by our own cut-off on what a further molecule gains, and a missing molecule's site is as it was before the inhibitor came. Further bonds, cross-links and reactions of a molecule's leftover ligands are left out, and only a few sorts of loss were searched. A form that has given off a by-product is assumed not to return, though on a hydroxylated oxide it might, by taking a neighbouring OH's proton.", "the_inhibitor's_fate": {"W(110)": {"note": "These leave out a possible way of decomposing, which wasn't searched.", "r²SCAN+rVV10": ["thins or decomposes", "thins or decomposes", "thins or decomposes"], "rev-vdW-DF2": ["thins or decomposes", "thins or decomposes", "thins or decomposes"], "optB88-vdW": ["thins or decomposes", "thins or decomposes", "thins or decomposes"]}, "SiO₂": {"r²SCAN+rVV10": ["stays", "stays", "stays"], "rev-vdW-DF2": ["stays", "stays", "stays"], "optB88-vdW": ["stays", "stays", "stays"], "HSE06-D3(BJ)": ["stays", "stays", "stays"], "ωB97M-V": ["stays", "stays", "stays"]}}, "log10_of_the_precursor's_uptake_on_W(110)_over_that_on_SiO₂": {"without the inhibitor": {"r²SCAN+rVV10": [0.0, 0.0, 0.0], "rev-vdW-DF2": [0.0, 0.0, 0.0], "optB88-vdW": [0.0, 0.0, 0.0], "spread": [0.0, 0.0, 0.0]}}, "at_250_C": {"the inhibitor": "By r²SCAN+rVV10, on W(110) the inhibitor thins or decomposes, and on SiO₂ it stays. On W(110) heat breaks up a better-held molecule of the layer in very roughly 10^-6 s (C₄H₁₂NSi* → CH₃* + C₃H₉NSi*, +0.5 eV), though its fragments may rejoin. What that leaves can differ from the calculated gap. On W(110) H₂O removes a better-held molecule of the layer in about 10^1 s (C₄H₁₂NSi* + H₂O → C₄H₁₃NOSi + H*, +0.5 eV), which may only thin it, as it's crowded. What that leaves can differ from the calculated gap. On SiO₂ one more molecule would still lower the free energy, by up to 0.5 eV, so a real layer may be denser, and may block better. On SiO₂ each of its molecules keeps a reactive group on its Si, whose further reactions are left out.", "without the inhibitor": "By r²SCAN+rVV10, on W(110) the precursor binds by 3.0 eV and stays, and is assumed to be taken up at every collision, which is an upper limit, as any barrier on its way in is left out. On SiO₂ the precursor is taken up by reacting (O–H* + AlMe₂(OiPr) → O–AlMe₂* + iPrOH), at about 10^4 s⁻¹. On SiO₂ DFT didn't search for a barrier on the way to that path's start, so the rate may be too high. Its calculated uptake is within tenfold on the two by all 3 methods. It's over 1 s⁻¹ on both by all 3 methods."}}, "run_times": {"about": "Measured hours of all the calculations that this pair draws on, most of which other records share. A card is a GPU.", "programs": ["dft", "dft", "PET-MAD-S 1.6.0", "simple-dftd3 1.7"], "r²SCAN+rVV10": {"core_hours": 2102.68}, "rev-vdW-DF2": {"core_hours": 233.24}, "optB88-vdW": {"core_hours": 208.72}, "HSE06-D3(BJ)": {"core_hours": 52.05, "card_hours": 0.09}, "ωB97M-V": {"core_hours": 154.14, "card_hours": 0.17}, "searches, and other runs": {"core_hours": 762.04, "card_hours": 0.26}}}